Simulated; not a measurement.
{"formula": "BiB3O6", "space_group": "C2", "property": "relaxed structure and ground state", "method": {"name": "vdW-DF2", "program": "VASP 6.6.1", "in_general": "The crystal is relaxed with density functional theory in VASP, a plane-wave PAW code, using vdW-DF2, a nonlocal van der Waals functional, with spin. DFT starts from a learned potential's guess (PET-MAD or PET-OMat) where that lies near the starting structure, and from the starting structure too where the guess goes far. A few collinear magnetic orders are tried wherever a moment survives, and the relaxation keeps the starting symmetry unless such an order lowers it. All this is at 0 K, for perfectly ordered crystals, without zero-point energy, spin–orbit coupling or a Hubbard U. VASP gives the energies, forces and stresses, and our own optimiser moves the atoms and the cell, with the stress corrected for the finite cutoff.", "caveats": ["Spin–orbit coupling, which is left out, may narrow this gap. In our tests on 266 insulators with bismuth, pooled over methods from PBE and r²SCAN to hybrids and G₀W₀, it took 0.45 eV off the gap in the median, and up to 1.7."]}, "structure": {"cell": {"a": 7.08, "b": 5.37, "c": 6.704, "beta": 106}, "sites": [["Bi", "2a", 0, 0, 0], ["B", "2b", 0, 0.7275, 0.5], ["B", "4c", 0.2493, 0.569, 0.3072], ["O", "4c", 0.0974, 0.8952, 0.682], ["O", "4c", 0.1487, 0.5685, 0.4515], ["O", "4c", 0.2169, 0.712, 0.1292]], "relaxed_in": "vdW-DF2", "starting_structure": "a measured one from the Crystallography Open Database", "before_relaxation": {"space_group": "C2", "cell": {"a": 7.116, "b": 4.993, "c": 6.508, "beta": 105.62}, "sites": [["Bi", "2a", 0, 0, 0], ["B", "2b", 0, 0.709, 0.5], ["B", "4c", 0.248, 0.556, 0.306], ["O", "4c", 0.092, 0.885, 0.684], ["O", "4c", 0.146, 0.541, 0.451], ["O", "4c", 0.208, 0.706, 0.124]]}}, "values": {"volume_Å3_per_atom": 12.25, "density_g_per_cm3": 4.57, "formation_energy_eV_per_atom": -2.337, "band_gap_eV": 3.62, "least_direct_gap_eV": 4.01, "magnetic_order": "none"}, "measured": ["Measured at an unlisted temperature: a = 7.116 Å, b = 4.993 Å, c = 6.508 Å and β = 105.62° (Acta Crystallographica C 40, 343, 1984; COD 2018871). The relaxed volume is 10.0% larger. In the measured cell, the relaxed fractional coordinates put every atom within 0.08 Å of its measured place."], "notes_on_the_results": {"notes": ["Relaxed BiB₃O₆: space group C2, 10 atoms in the primitive cell, 12.25 Å³ per atom, 4.57 g/cm³", "Neighbours: Bi has 6 O (2 at 2.18, 2 at 2.48 and 2 at 2.65 Å, the nearest two 90° apart). B1 has 4 O (2 at 1.46 and 2 at 1.52 Å). B2 has 3 O (1 at 1.35, 1 at 1.38 and 1 at 1.42 Å). O1 has 2 B at 1.42 and 1.52 Å (127° apart) and 1 Bi at 2.48 Å. O2 has 2 B at 1.35 and 1.46 Å (136° apart). O3 has 1 B at 1.38 Å and 2 Bi at 2.18 and 2.65 Å.", "Formation energy: −2.337 eV per atom, from rhombohedral Bi (space group R-3m), α-rhombohedral B (space group R-3m) and O₂ molecules.", "Magnetism: no moments survive from a start with parallel spins.", "Band gap (vdW-DF2): 3.62 eV, indirect, from the zone-boundary point k = (1, 0, −0.5) to the zone-boundary point k = (0, 0, 0.5). The least direct gap is 4.01 eV, at the zone-boundary point k = (0, 0, 0.5). Spin–orbit coupling, which is left out, may narrow this gap. In our tests on 266 insulators with bismuth, pooled over methods from PBE and r²SCAN to hybrids and G₀W₀, it took 0.45 eV off the gap in the median, and up to 1.7. Here k is in the reciprocal axes of the conventional cell."]}, "run_times": {"this_calculation": ["VASP, vdW-DF2 single point, 2 runs (10 atoms): 48 s (48 k-points, spin-polarised, light settings) and 88 s (192 k-points) on 16 vCPUs (AMD EPYC).", "The learned potential PET-OMat, finite-difference Hessian to precondition DFT's relaxation (10 atoms): 13 s on 4 vCPUs (AMD EPYC).", "VASP, vdW-DF2 relaxation (10 atoms, 48 k-points, 8 steps): 3.1 min on 16 vCPUs (AMD EPYC).", "VASP, vdW-DF2 single point with band energies (10 atoms, 75 k-points, bands at 182 k-points): 67 s on 16 vCPUs (AMD EPYC).", "Together these used 1.7 vCPU-hours."]}}